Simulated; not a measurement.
{"formula": "YMg", "space_group": "Pm-3m", "property": "the elastic constants, and the bulk, shear and Young's moduli", "method": {"name": "small strains, starting from the crystal as relaxed in revPBE+D3", "program": "our DFT code", "run_in": "revPBE+D3", "as_run": ["Our DFT code strained the relaxed crystal, in revPBE+D3."], "in_general": "The cell is strained slightly along each independent direction, its atoms are relaxed, and the elastic constants are read from the stresses, in the ground state's own method and magnetic order. The moduli are Hill's means for a dense polycrystal at 0 K. They say how a perfect crystal gives at first, and nothing of when it yields or breaks. Our DFT code, VASP or ABINIT gives the forces and stresses, and our own scripts fit the constants to them. Outside our DFT code they also relax the atoms, and they correct VASP's stress for its cutoff."}, "notes": ["Our DFT code strained the relaxed crystal, in revPBE+D3."], "caution": "Some of these results are doubtful; see the notes after them.", "structure": {"cell": {"a": 3.733}, "sites": [["Y", "1a", 0, 0, 0], ["Mg", "1b", 0.5, 0.5, 0.5]], "relaxed_in": "revPBE+D3", "starting_structure": "a measured one from the Crystallography Open Database"}, "values": {"bulk_modulus_in_GPa": 42, "shear_modulus_in_GPa": 23, "Young's_modulus_in_GPa": 58}, "notes_on_the_results": {"notes": ["Elastic constants in GPa (atoms relaxed under strains of about 2%): C₁₁ = 53.6, C₁₂ = 36.2, C₄₄ = 42.9.", "A polycrystal, by Hill's mean: bulk modulus 42.0 GPa, shear modulus 23.0 GPa, Young's modulus 58.3 GPa, Poisson's ratio 0.27. The crystal is so anisotropic that the mean is only a rough guide, since Reuss's and Voigt's bounds put the shear modulus between 16.7 and 29.2 GPa."]}, "run_times": {"this_calculation": ["Our DFT code, revPBE+D3 relaxation in a fixed cell for the elastic constants, 2 runs (2 atoms, 22×22×22 k-mesh, 1 step): 4 to 6 s each on 16 vCPUs."]}}